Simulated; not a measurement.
{"formula": "YPd3O6", "space_group": "Cmmm", "property": "electric field gradients and quadrupole couplings", "method": {"name": "r²SCAN", "program": "dft", "known_error": "In our tests on 74 crystals, none a known magnet or with a U, 83 quadrupole couplings lay typically 10% from the measured ones, but small ones can be far off, and in four salts with nearly degenerate d orbitals Fe's Mössbauer splittings were mostly 1.6 to 3 times too large."}, "notes": ["The gradients are for atoms at rest. Vzz is the tensor's principal value of largest size. A coupling is the size of eQVzz/h, for the isotope's tabulated quadrupole moment Q (Stone, IAEA, INDC(NDS)-0833, 2021). A site's number counts its element's sites in the structure's order.", "The gradients are those of the magnetic state, whose order, uneven filling of the orbitals or slight distortion can give a site a gradient or an asymmetry that the structure's symmetry forbids. Where it makes a site's atoms differ, the largest is given. An NQR line leaves out the hyperfine field of that order, which would split it.", "The remaining notes are on the crystal's structure and ground state.", "Without a U, r²SCAN can turn an insulating oxide or halide with moments into a metal.", "r²SCAN can give a metal moments that are too large, or that the real one lacks, and can choose the wrong order."], "caution": "Some of these results are doubtful; see the notes after them.", "values": {"sites": {"Y": {"Vzz_1e21_V_per_m2": -8.72, "asymmetry": 0.33}, "Pd1": {"Vzz_1e21_V_per_m2": null}, "Pd2": {"Vzz_1e21_V_per_m2": null}, "O1": {"Vzz_1e21_V_per_m2": -12.0, "asymmetry": 0.73, "Vzz_axis": "along c", "isotope": "17O", "quadrupole_coupling_size_MHz": 7.44, "highest_NQR_line_MHz": 2.06}, "O2": {"Vzz_1e21_V_per_m2": -11.3, "asymmetry": 0.47, "Vzz_axis": "at 76° to its shortest bond (to Pd)", "isotope": "17O", "quadrupole_coupling_size_MHz": 6.97, "highest_NQR_line_MHz": 2.01}}}, "structure": {"cell": {"a": 7.048, "b": 10.047, "c": 3.395}, "sites": [["Y", "2a", 0, 0, 0], ["Pd", "2b", 0.5, 0, 0], ["Pd", "4f", 0.25, 0.25, 0.5], ["O", "4j", 0, 0.1537, 0.5], ["O", "8p", 0.2092, 0.3702, 0]], "relaxed_in": "r²SCAN", "starting_structure": "a calculated one from the Alexandria database"}, "ground_state": {"method": "r²SCAN", "program": "dft", "energy_above_hull_meV_per_atom": 42, "magnetic_order": "antiferromagnetic"}, "notes_on_the_results": {"notes": ["In 10²¹ V/m², Vzz comes out as +1.96 (asymmetry 0.84) at Pd1 and +4.55 (asymmetry 0.79) at Pd2. That isn't given as a value, since it's what is left of large parts that cancel, on which our codes have disagreed.", "By Löwdin's projections, O1's p orbital along the axis of Vzz holds 1.82 electrons, and the two across it 1.56 each on average; O2's p orbital along the axis of Vzz holds 1.80 electrons, and the two across it 1.55 each on average. These counts move charge from anions to cations, so they compare only between sites with like neighbours, and to about 0.03 electron. In our tests such counts followed large changes of a gradient, but not always those of about 10%.", "At Y, a coarser mesh of k-points may change the gradient by up to a quarter, or by 0.04 × 10²¹ V/m² where it is small.", "Where the asymmetry is near 1, Vzz's sign and axis say little."]}, "run_times": {"this_property": ["r²SCAN single point with electric field gradients, 2 runs (20 atoms, spin-polarised): 56 s (384 k-points) and 78 s (784 k-points) on 16 vCPUs (AMD EPYC).", "r²SCAN single point (20 atoms, 396 k-points, spin-polarised): 70 s on 16 vCPUs (AMD EPYC).", "Together these used 54 vCPU-minutes."]}}